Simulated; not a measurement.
{"formula": "NaIO3", "space_group": "Pnma", "property": "band gap", "method": {"name": "HSE06, without phonons or spin–orbit coupling, but for the values that name the coupling", "program": "dft"}, "notes": ["HSE06's band edges were sought on its k-mesh, at points where the ground state's bands lie at or near their edges, and where its own levels pointed to a narrower gap. So a place that symmetry doesn't fix is usually taken from those bands, and is only rough.", "The change that spin–orbit coupling makes to the gap is from HSE06 made self-consistent with it.", "Coordinates of k are in the reciprocal axes of the conventional cell."], "values": {"band_gap_eV": 5.11, "gap_type": "indirect", "valence_top_at": "zone-boundary point k = (0, 0.5, 0)", "conduction_bottom_at": "zone-boundary point k = (0, 0.5, 0.5)", "least_direct_gap_eV": 5.36, "least_direct_gap_at": "near k = (0, 0.43, 0.19)", "band_gap_with_spin_orbit_eV": 5.06, "least_direct_gap_with_spin_orbit_eV": 5.31}, "structure": {"cell": {"a": 6.4, "b": 8.066, "c": 5.726}, "sites": [["Na", "4a", 0, 0, 0], ["I", "4c", 0.0108, 0.25, 0.4887], ["O", "4c", 0.0938, 0.25, 0.7904], ["O", "8d", 0.1654, 0.0823, 0.3643]], "relaxed_in": "r²SCAN", "starting_structure": "a measured one from the Crystallography Open Database"}, "ground_state": {"method": "r²SCAN", "program": "dft", "energy_above_hull_meV_per_atom": 0, "band_gap_eV": 4.19, "band_gap_with_spin_orbit_eV": 4.14, "magnetic_order": "none"}, "notes_on_the_results": {"on_the_method": {"known_error": "In our tests on crystals other than halides to which it gave 4 to 6 eV, HSE06 missed 14 measured band gaps by 0.4 eV on average, nearly always too narrow, and 28 edges of absorption by as much, either way."}}, "run_times": {"this_property": ["HSE06 single point with band energies, 2 runs (20 atoms): 17 s (18 k-points, bands at 2 k-points) and 30 s (24 k-points, bands at 5 k-points) on 16 vCPUs (AMD EPYC).", "HSE06+SOC single point with band energies (20 atoms, 18 k-points, bands at 2 k-points): 71 s on 32 vCPUs (AMD EPYC).", "Together these used 50 vCPU-minutes."]}}